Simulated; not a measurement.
{"formula": "C12H14N8S2", "space_group": "C2/c", "property": "Bader charges", "method": {"name": "r²SCAN+rVV10, with Bader's analysis of the density", "program": "our DFT code", "known_error": "In our tests on over 100 crystals, our DFT code's and VASP's mean charges of an element differed by 0.01 e in the median, and by about 0.3 e at most, in perchlorates, where our DFT code's match a calculation with all the electrons."}, "notes": ["Sites are numbered by element in the order of the structure's list, and are given only where an element's atoms differ by 0.05 e or more.", "A Bader charge is not an oxidation state: in a salt it's usually smaller, and in an alloy it also counts how the atoms share the space.", "Our own script averages the atoms' charges, and gives any maximum of the density on a bond between two like atoms of a non-metal or metalloid to those atoms.", "The remaining notes are on the crystal's structure and ground state.", "In a crystal of molecules, the gap in r²SCAN+rVV10 was typically 35 to 45% narrower than by G₀W₀ in our tests."], "structure": {"cell": {"a": 17.781, "b": 7.473, "c": 13.661, "beta": 128.23}, "sites": [["C", "8f", 0.0023, 0.1065, 0.0851], ["C", "8f", 0.0798, 0.0998, 0.5382], ["C", "8f", 0.0829, -0.0066, 0.6245], ["C", "8f", 0.0891, 0.3777, 0.9647], ["C", "8f", 0.1443, 0.2902, 0.8399], ["C", "8f", 0.1715, 0.0139, 0.2573], ["H", "8f", 0.0033, 0.1883, 0.1515], ["H", "8f", 0.0227, 0.3012, 0.9147], ["H", "8f", 0.0798, 0.507, 0.9926], ["H", "8f", 0.1426, 0.1768, 0.5682], ["H", "8f", 0.1455, 0.3023, 0.0468], ["H", "8f", 0.1952, 0.1518, 0.287], ["H", "8f", 0.2296, 0.0635, 0.7722], ["N", "8f", 0.1159, 0.4091, 0.8852], ["N", "8f", 0.1232, 0.4255, 0.3524], ["N", "8f", 0.1531, 0.4464, 0.2879], ["N", "8f", 0.1675, 0.3794, 0.7778], ["S", "8f", 0.1507, 0.0628, 0.8659]], "relaxed_in": "r²SCAN+rVV10", "starting_structure": "a measured one from the Crystallography Open Database"}, "values": {"mean_charges_e": {"C": 0.16, "H": 0.08, "N": -0.44, "S": 0.24}, "charges_of_unlike_sites_e": {"C1": -0.04, "C2": -0.04, "C3": -0.02, "C4": 0.31, "C5": 0.83, "C6": -0.09, "H1": 0.07, "H2": 0.09, "H3": 0.09, "H4": 0.06, "H5": 0.08, "H6": 0.11, "H7": 0.09, "N1": -0.87, "N2": -0.09, "N3": -0.11, "N4": -0.7}, "mean_basin_volumes_Å3": {"C": 9.5, "H": 6.2, "N": 13.2, "S": 24.3}}, "ground_state": {"method": "r²SCAN+rVV10", "program": "our DFT code", "energy_above_hull_meV_per_atom": 277, "magnetic_order": "none"}, "notes_on_the_results": {"notes": ["The remaining notes are on the crystal's structure and ground state.", "Its volume ends 7% smaller than in the measured structure from which it began. The calculation leaves out thermal and zero-point expansion."]}, "run_times": {"this_property": ["Our DFT code, r²SCAN+rVV10 single point with Bader charges (72 atoms, 60 k-points): 44 s on 16 vCPUs (Intel Xeon)."]}}